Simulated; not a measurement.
{"step": "Al(N(CH3)2)2I* → Al(N(CH3)2)I* + N(CH3)2*", "face": "θ-CuAl₂(001)", "about": "Part of a network of reactions for the thermal atomic layer deposition of CuAl2 on itself. The slab was cut from the crystal at rev-vdW-DF2's lattice (a = 6.044, c = 4.870 Å), and is 7.1 Å thick, with its lowest 55% of atoms held and Al outermost. In rev-vdW-DF2 it had the lowest surface energy of 29 endings of 9 low-index faces that aren't polar, each in its smallest cell, at chemical potentials midway between those of the film's equilibria with its two neighbouring solids. In rev-vdW-DF2's tests of this slab with Cl, CO and an adatom, a finer k-mesh than the energies' moved an energy of adsorption by up to 0.07 eV (5.8%), a wider cell (where the site was the same) by 0.02 eV (1.8%), and more held layers by 0.10 eV (8.0%), where the percentages are of those energies' mean size. The film is taken to be this form of the crystal, though it may grow in another, or be amorphous.", "method": "Plane-wave PAW DFT in our DFT code. rev-vdW-DF2 made the structures and vibrations, from starts that learned potentials proposed, and r²SCAN+rVV10, optB88-vdW and RPBE are single points on those structures. optB88-vdW is close kin to rev-vdW-DF2, so their agreement shows little, and RPBE has no dispersion, so it binds large fragments too weakly. A star marks what is adsorbed. Each fragment is alone in its cell on a clean face, where a film that grows is crowded and rough. Energies are electronic, with no zero-point energy unless they say so. The slab is Al64Cu24, with its lowest 48 atoms held, in a cell of 1.46 nm² by 25 Å, with a dipole correction. Its k-mesh is 3×3 for structures and 3×3 for energies, which are extrapolated from a Gaussian smearing of 0.2 eV. Each energy had a search for lower electronic states. rev-vdW-DF2's also tested for a magnet, and the other methods have spin only where it found one. Wavenumbers are with the slab held still, so by the reduced mass the stretch of a bond to one of its atoms is too low, by up to about half where that atom is much the lighter. Reactants and products are each at their lowest found, and apart, from runs that aren't among those timed here. Free molecules and solids were relaxed in rev-vdW-DF2 too, in cells and meshes of their own, and each method has one cutoff for them and the slab. Atoms count as bonded within 1.22 times the sum of their covalent radii plus 0.1 Å, and hollows of different stacking aren't told apart.", "search": "The learned potential PET-MAD began 18 scans and 40 guesses with the bonds half made, and refined the lowest, which it also tried at 24 other places. Another learned potential climbed from 32 copies of the lowest tops. DFT tried 3 of the lowest paths, and a lower one may exist. Moves between sites and conformers are taken to be faster than the step. One calculator jumped between all these structures, which is the likely cause of any warning on its trajectory's energy.", "known_errors": ["Against 15 barriers of small molecules on Ru, Rh, Ir and NiAl, derived from measurements (three are those of functionals that match molecular beams, one of them RPBE), the mean absolute error was 0.41 eV (46% of the mean size) in rev-vdW-DF2, 0.50 (55%) in r²SCAN+rVV10, 0.35 (39%) in optB88-vdW and 0.16 (18%) in RPBE. On average rev-vdW-DF2 put the 7 from the gas 0.56 eV (77%) too low, the 5 splittings on the surface 0.29 eV (31%) too low and the 3 recombinations 0.28 eV (22%) too high. In rev-vdW-DF2, 29 differences between them of over 0.2 eV (0.87 on average) were 58% off, and 86% had the right sign. So rev-vdW-DF2 missed our pass mark (0.2 eV and 25%, with differences under 50% off and 85% right in sign). RPBE met it. Trends between faces are barely tested. No measured case had a halogen, a precursor or a large ligand, or was on Mo or a silicide.", "In all 26 whole reactions that were checked against tabulated enthalpies (of metal halides, carbonyls and RuO₄), all four methods put the way from the gaseous precursor to the film too far uphill, by a mean 1.6 to 1.9 eV a molecule (47% to 57% of the mean size). Their spread doesn't show this error, and how it's shared among the steps is unknown.", "A random 162 steps were searched again on PET-MAD alone, about three times as hard and from another seed. In rev-vdW-DF2 its top was over 0.1 eV lower (about 14% of a typical barrier) in 24, and that much higher in 11. Only 10 of the lower ones were converged saddles that lead to the products, and those were at most 0.5 eV lower.", "As a test of the program alone, VASP made r²SCAN+rVV10 single points on the same structures for 1099 steps of smaller fragments without spin. Its barriers differed from our DFT code's by a mean 0.004 eV (0.6% of their mean size), and by at most 0.03."], "outcome": "The top is a saddle that was converged on DFT's forces, with a negative curvature along its mode. DFT relaxations from its two sides gave the structures before and after it. Those could stop at 0.05 eV/Å, so either may be a shelf and no true minimum.", "top_above_the_reactants_eV": {"rev-vdW-DF2": 0.93, "r²SCAN+rVV10": 1.16, "optB88-vdW": 0.9, "RPBE": 0.69, "range": "0.47 eV, 51% of their mean size (0.26 eV without RPBE)"}, "top_above_the_free_molecule_eV": {"rev-vdW-DF2": -1.92, "r²SCAN+rVV10": -1.94, "optB88-vdW": -2.05, "RPBE": -0.63, "range": "1.42 eV, 87% of their mean size (0.13 eV without RPBE)", "signs": "agree"}, "reaction_energy_eV": {"rev-vdW-DF2": 0.22, "r²SCAN+rVV10": 0.2, "optB88-vdW": 0.21, "RPBE": 0.04, "range": "0.18 eV, 107% of their mean size (0.02 eV without RPBE)", "signs": "agree"}, "rates": {"about": "By transition-state theory, at kT/h over the highest in free energy of the top and the two sides, with no tunnelling, diffusion or count of equivalent paths. Where two fragments meet, a constant is per site, and is to be multiplied by both coverages. The adsorbate's atoms vibrate harmonically on a rigid slab, with imaginary modes and those under 50 cm⁻¹ raised to that, which understates the entropy of what is loosely bound.", "°C": [200, 300, 400], "forward": {"rev-vdW-DF2_zero_point_change_to_the_top_eV": -0.06, "rev-vdW-DF2_prefactor_over_the_top_at_300_°C_per_s": "2.5e+13", "log10_rate_constant_per_s": {"rev-vdW-DF2": [4.1, 5.8, 7.0], "r²SCAN+rVV10": [1.6, 3.8, 5.2], "optB88-vdW": [4.4, 6.1, 7.2], "RPBE": [6.6, 7.8, 8.7], "range": [5.0, 4.0, 3.5], "range_without_RPBE": [2.8, 2.3, 2.0]}}, "backward": {"rev-vdW-DF2_zero_point_change_to_the_top_eV": 0.0, "rev-vdW-DF2_prefactor_over_the_top_at_300_°C_per_s": "2.9e+12", "log10_rate_constant_per_s": {"rev-vdW-DF2": [5.0, 6.3, 7.2], "r²SCAN+rVV10": [2.2, 4.0, 5.3], "optB88-vdW": [5.1, 6.4, 7.3], "RPBE": [5.5, 6.7, 7.6], "range": [3.3, 2.7, 2.3], "range_without_RPBE": [2.9, 2.4, 2.0]}}, "from_the_gas": {"about": "Of an ideal gas that is trapped at every collision, and then either leaves or takes this step, on 15 sites a nm².", "collisions_per_site_and_s_at_10_Pa": [5200.0, 4700.0, 4400.0], "log10_chance_per_collision": {"rev-vdW-DF2": [0.0, 0.0, 0.0], "r²SCAN+rVV10": [0.0, 0.0, 0.0], "optB88-vdW": [0.0, 0.0, 0.0], "RPBE": [-0.6, -1.5, -2.2], "range": [0.6, 1.5, 2.2], "range_without_RPBE": [0.0, 0.0, 0.0]}}}, "in_rev-vdW-DF2": {"apart": {"Al(N(CH3)2)2I*": "Al to 3 Al; N to 1 Al (×2)", "Al(N(CH3)2)I*": "Al to 3 Al; N to 1 Al", "N(CH3)2*": "N to 2 Al"}, "along_the_path": {"before": {"eV_against_the_top_on_the_structures_mesh": -0.71, "parting_Al1–N6_Å": 2.01, "bonded": "Al to 2 Al; N to 1 Al (×2)"}, "top": {"eV_against_the_top_on_the_structures_mesh": 0.0, "parting_Al1–N6_Å": 3.2, "bonded": "Al to 3 Al; N to 1 Al (×2)"}, "after": {"eV_against_the_top_on_the_structures_mesh": -0.21, "parting_Al1–N6_Å": 4.5, "bonded": "Al to 3 Al; N to 1 Al (×2)"}}, "at_the_top": {"bonds_to_the_slab_Å": {"Al1–Al(s)": [2.53, 2.88, 3.1], "N6–Al(s)": [1.89], "N15–Al(s)": [2.01]}, "own_bonds_Å": {"C2–N6": 1.46, "N6–C7": 1.46, "Al1–N15": 1.97, "C11–N15": 1.48, "N15–C16": 1.49, "Al1–I20": 2.55}, "bader_charge_e": -1.48, "bader_charges_e": {"Al1": 0.95, "C2": 0.33, "N6": -1.35, "C7": 0.32, "C11": 0.29, "N15": -1.52, "C16": 0.28, "I20": -0.72}, "work_function_eV": {"clean": 4.06, "with_it": 4.13}, "largest_move_of_a_slab_atom_Å": 0.64, "wavenumbers_cm-1": "91i 23 32 69 75 85 106 134 146 184 197 206 234 251 258 265 283 287 325 328 373 463 495 501 880 915 1007 1030 1071 1074 1087 1105 1117 1135 1198 1205 1379 1380 1402 1405 1411 1416 1425 1432 1435 1436 1447 1454 2836 2842 2899 2901 2904 2914 2949 2962 2966 2971 2986 3020", "structure_Å": "Al1 0.00 0.00 2.26; C2 3.95 0.51 3.22; H3 3.45 0.68 4.19; H4 4.96 0.11 3.44; H5 4.09 1.49 2.73; N6 3.17 -0.40 2.38; C7 3.10 -1.70 3.05; H8 2.40 -2.37 2.53; H9 4.09 -2.20 3.10; H10 2.73 -1.58 4.09; C11 1.12 2.55 3.04; H12 2.05 2.21 2.57; H13 1.09 3.65 3.00; H14 1.12 2.23 4.09; N15 -0.05 1.97 2.33; C16 -1.28 2.50 2.98; H17 -2.17 2.03 2.53; H18 -1.34 3.59 2.83; H19 -1.27 2.27 4.05; I20 -0.55 -0.83 4.61; Al(s) -2.11 0.11 -0.01; Al(s) -0.17 2.12 0.33; Al(s) 0.59 -1.22 0.13; Al(s) 3.43 -0.28 0.52"}}, "notes": ["No barrier was sought between the gas and its adsorbed state."], "run_times": ["a search for a fragment's poses with the learned potential PET-MAD (108 atoms): 670 s on 16 vCPUs (AMD EPYC).", "a search for a step's saddles with the learned potential PET-MAD (108 atoms): 2,226 s on 16 vCPUs (Intel Xeon).", "rev-vdW-DF2 search for a saddle and its ends in our DFT code, with the learned potential PET-MAD choosing the steps (108 atoms): 1,168 s on 16 vCPUs (AMD EPYC).", "rev-vdW-DF2 relaxation of a slab in our DFT code (88 atoms): 45 s on 16 vCPUs (AMD EPYC).", "rev-vdW-DF2 single point on a slab in our DFT code, with a search for lower electronic states, 3 runs (88 to 108 atoms): 29 to 565 s each on 16 vCPUs (AMD EPYC, Intel Xeon).", "r²SCAN+rVV10 single point on a slab in our DFT code, with a search for lower electronic states, 2 runs (88 to 108 atoms): 112 to 167 s each on 16 vCPUs (AMD EPYC).", "optB88-vdW single point on a slab in our DFT code, with a search for lower electronic states, 2 runs (88 to 108 atoms): 32 to 67 s each on 16 vCPUs (AMD EPYC).", "RPBE single point on a slab in our DFT code, with a search for lower electronic states, 2 runs (88 to 108 atoms): 34 to 175 s each on 16 vCPUs (AMD EPYC, Intel Xeon).", "searches for saddles and their ends with a learned potential, and not DFT (108 atoms): 59 s on one shared H100.", "rev-vdW-DF2 force constants of an adsorbate by finite differences in our DFT code, 4 runs (108 atoms): 901 to 1,736 s each on 16 vCPUs (AMD EPYC, Intel Xeon)."]}